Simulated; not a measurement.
{"formula": "VSb2Se4", "space_group": "C2/m", "property": "band gap", "method": {"name": "HSE06, without phonons or spin–orbit coupling", "program": "dft", "known_error": "In our tests on 44 magnetic insulators of 3d metals, HSE06 missed the measured gap, mostly an edge of absorption, by 0.7 eV on average, and was usually too wide."}, "notes": ["The least direct gap is taken within one spin.", "HSE06's band edges were sought on its k-mesh, at points where the ground state's bands lie at or near their edges, and where its own levels pointed to a narrower gap. So a place that symmetry doesn't fix is usually taken from those bands, and is only rough.", "HSE06 can open a false gap in a magnetic chalcogenide, pnictide or intermetallic compound of V, Cr, Fe, Co or Ni that is really a metal, or make a real gap far too wide: in one of our tests three times the measured one.", "HSE06 with spin–orbit coupling isn't set up here for magnets.", "Spin–orbit coupling, which is left out, may change this gap.", "Coordinates of k are in the reciprocal axes of the conventional cell.", "The remaining notes are on the crystal's structure and ground state.", "r²SCAN+rVV10 can choose the wrong magnetic order, or give one to a crystal that really has none."], "values": {"band_gap_eV": 1.21, "gap_type": "indirect, but nearly direct", "valence_top_at": "zone-boundary point k = (1, 0, 0)", "conduction_bottom_at": "near k = (0.52, 0, −0.59)", "least_direct_gap_eV": 1.24, "least_direct_gap_at": "near k = (0.56, 0, −0.68)", "band_gap_with_spin_orbit_eV": null}, "structure": {"cell": {"a": 13.001, "b": 3.927, "c": 15.703, "beta": 114.04}, "sites": [["V", "2a", 0, 0, 0], ["V", "2c", 0, 0, 0.5], ["Sb", "4i", 0.2313, 0, 0.3738], ["Sb", "4i", 0.3569, 0, 0.1335], ["Se", "4i", 0.0122, 0, 0.1703], ["Se", "4i", 0.1593, 0, 0.6738], ["Se", "4i", 0.3493, 0, 0.9637], ["Se", "4i", 0.3926, 0, 0.5427]], "relaxed_in": "r²SCAN+rVV10", "starting_structure": "a guess, made by putting other elements into another crystal's structure, and relaxing or resizing it with learned potentials"}, "ground_state": {"method": "r²SCAN+rVV10", "program": "dft", "energy_above_hull_meV_per_atom": 43, "band_gap_eV": 0.37, "band_gap_with_spin_orbit_eV": 0.35, "magnetic_order": "ferromagnetic"}, "notes_on_the_results": {"notes": ["At their nearest, the two edges' k-points lie 0.24 Å⁻¹ apart.", "Both edges belong to the majority spin."]}, "run_times": {"this_property": ["HSE06 single point with band energies (14 atoms, 36 k-points, bands at 11 k-points, spin-polarised): 2.4 min on 16 vCPUs (Intel Xeon)."]}}